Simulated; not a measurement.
{"formula": "Sr2MgHfS5", "space_group": "Cmc2_1", "property": "effective masses", "method": {"name": "r²SCAN without spin–orbit coupling or phonons, as the bare bands' conductivity masses, averaged over each edge's carriers at 300 K", "program": "The DFT code and BoltzTraP2 26.3.1", "known_error": "In our tests against HSE06 with spin–orbit coupling, r²SCAN's mean masses were 8% off for the electrons of 12 semiconductors and 13% off for the holes of nine, which were mostly too light."}, "notes": ["A carrier's mass is the harmonic mean over directions.", "The distance to the next band is the least at one k-point, among the states within 0.1 eV of the edge.", "Coordinates of k are in the reciprocal axes of the conventional cell.", "The remaining notes are on the crystal's structure and ground state.", "The gap in r²SCAN is typically 20 to 30% too narrow, by our tests."], "values": {"electron_mass_mₑ": 0.58, "electron_masses_by_direction_mₑ": {"along a": 0.23, "along c": 1.3, "along b": 4.8}, "electron_density_of_states_mass_mₑ": 1.0, "effective_density_of_conduction_states_at_300_K_per_cm3": 2.6e+19, "conduction_bottom_at": "zone-boundary point k = (0, 1, 0)", "distance_to_the_next_conduction_band_eV": 0.15, "hole_mass_mₑ": 0.93, "hole_masses_by_direction_mₑ": {"along c": 0.48, "along a": 1.6, "along b": 2.0}, "hole_density_of_states_mass_mₑ": 1.1, "effective_density_of_valence_states_at_300_K_per_cm3": 2.7e+19, "valence_top_at": "Γ", "distance_to_the_next_valence_band_eV": 0.07}, "structure": {"cell": {"a": 3.923, "b": 16.845, "c": 12.875}, "sites": [["Sr", "4a", 0, 0.0937, 0], ["Sr", "4a", 0, 0.1306, 0.361], ["Mg", "4a", 0, 0.4461, 0.2183], ["Hf", "4a", 0, 0.2198, 0.6417], ["S", "4a", 0, 0.0684, 0.6105], ["S", "4a", 0, 0.2722, 0.0058], ["S", "4a", 0, 0.2992, 0.271], ["S", "4a", 0, 0.3656, 0.6694], ["S", "4a", 0, 0.4988, 0.8873]], "relaxed_in": "r²SCAN", "starting_structure": "a calculated one from the Alexandria database"}, "ground_state": {"method": "r²SCAN", "program": "dft", "energy_above_hull_meV_per_atom": 41, "magnetic_order": "none"}, "run_times": {"this_property": ["r²SCAN single point with band energies, 6 runs (18 atoms, 24 k-points): from 18 s (bands at 34 k-points) to 54 s (bands at 320 k-points) on 16 vCPUs (AMD EPYC), summing to 3.5 min.", "BoltzTraP2, band interpolation and Boltzmann transport (18 atoms, 8 bands, 400 irreducible k-points): 16 s on 4 vCPUs (AMD EPYC).", "Together these used 57 vCPU-minutes."]}}